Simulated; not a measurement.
{"formula": "Zn2MoO4(SeO3)", "space_group": "P2_1", "property": "the gap, split-off energies, and Rashba and valley splittings of an insulator", "method": {"name": "a study of the band edges with spin–orbit coupling, starting from the crystal as relaxed in r²SCAN", "program": "dft", "settings": {"functional": "r2SCAN"}, "run_in": "r²SCAN with spin–orbit coupling", "as_run": ["The DFT code calculated the crystal again in r²SCAN with spin–orbit coupling, self-consistently and with no atom moved."], "in_general": "The DFT code finds the band edges self-consistently with spin–orbit coupling, on the ground state's structure. A Rashba or other linear coefficient is half the slope at which the spins' branches part, from where time reversal joins them. In r²SCAN, split-off energies lie typically 5% under the measurements in Carrier and Wei (arXiv:cond-mat/0403409). One giant Rashba splitting matches Sakano's photoemission (arXiv:1205.3005). The gaps are too narrow. The DFT code gives the levels and spins. Our own scripts take their differences and slopes, and take the crystal field out of a split-off energy by Hopfield's model."}, "notes": ["The DFT code calculated the crystal again in r²SCAN with spin–orbit coupling, self-consistently and with no atom moved."], "structure": {"cell": {"a": 5.146, "b": 8.321, "c": 7.228, "beta": 98.66}, "sites": [["Zn", "2a", 0.0345, 0, 0.2726], ["Zn", "2a", 0.4394, 0.1767, 0.9853], ["Mo", "2a", 0.4272, 0.665, 0.4836], ["Se", "2a", 0.0391, 0.8783, 0.8854], ["O", "2a", 0.1664, 0.3426, 0.9512], ["O", "2a", 0.2043, 0.6993, 0.8799], ["O", "2a", 0.2206, 0.514, 0.5517], ["O", "2a", 0.2522, 0.846, 0.4498], ["O", "2a", 0.2594, 0.9773, 0.0489], ["O", "2a", 0.2946, 0.1869, 0.338], ["O", "2a", 0.478, 0.109, 0.7327]], "relaxed_in": "r²SCAN", "starting_structure": "a measured one from the Crystallography Open Database"}, "values": {"band_gap_with_spin–orbit_coupling_in_r²SCAN_in_eV": 4.15, "split-off_energy_of_the_valence_edge_in_r²SCAN_in_eV": null, "spin_splitting_at_the_valence_edge_in_r²SCAN_in_meV": 3, "linear_coefficient_of_the_valence_edge's_spin_splitting_in_r²SCAN_in_eV_Å": null, "share_of_Rashba's_pattern_in_the_valence_edge's_spins_in_r²SCAN_in_%": null, "share_of_the_valence_edge's_spins_on_one_axis_in_r²SCAN_in_%": null, "overall_share_of_the_valence_edge's_spins_on_one_axis_in_r²SCAN_in_%": null, "split-off_energy_of_the_conduction_edge_in_r²SCAN_in_eV": null, "spin_splitting_at_the_conduction_edge_in_r²SCAN_in_meV": 0, "linear_coefficient_of_the_conduction_edge's_spin_splitting_in_r²SCAN_in_eV_Å": 0.09, "share_of_Rashba's_pattern_in_the_conduction_edge's_spins_in_r²SCAN_in_%": 4, "share_of_the_conduction_edge's_spins_on_one_axis_in_r²SCAN_in_%": 68, "overall_share_of_the_conduction_edge's_spins_on_one_axis_in_r²SCAN_in_%": 68, "valley_splitting_of_the_valence_edge_in_r²SCAN_in_meV": 0}, "notes_on_the_results": {"notes": ["Band gap with the coupling: 4.15 eV, indirect, from a point near k = (0, 0.17, 0) to Γ, against 4.16 eV without it. At the conduction edge's k-point the direct gap is only 7.4 meV wider. Here k is in the reciprocal axes of the conventional cell.", "Without the coupling, neither edge is a threefold level that lies clear of the other bands, so no split-off energy is given.", "Spins at the valence edge: the band's two branches lie 3.0 meV apart. The edge lies 0.126 Å⁻¹ from Γ, where time reversal makes them meet, and 7.4 meV higher than the band there. That is more than the splitting, so the edge has been moved by something else, and no linear coefficient describes it. Close to Γ the band's branches part by 2αk, with α of 0.05 eV Å roughly along [1 0 −3] and under 0.05 across it, which doesn't count as the edge's.", "Spins at the conduction edge: the band's two branches lie within 1 meV of each other. Near Γ they part by 2αk, with a linear coefficient α of 0.09 eV Å roughly along [3 0 1] and under 0.05 across it. The spins point towards the point or away from it, in a radial pattern, one way where k lies along [1 0 0] and the other way where it lies across that. Their component along any one axis makes up at most 68% of their squared length, with each direction of k weighted by its splitting squared. Rashba's pattern makes up 4% of the spins' squared length, with the same weights."]}, "run_times": {"this_calculation": ["r²SCAN+SOC single point with band energies (22 atoms, 36 k-points, with a search for the band edges over many further k-points): 87 s on 16 vCPUs (AMD EPYC)."]}}